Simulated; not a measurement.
{"formula": "Fr2MgZn3F12", "space_group": "R-3m", "property": "electric field gradients and quadrupole couplings", "method": {"name": "r²SCAN", "program": "dft", "known_error": "In our tests on 74 crystals, none a known magnet or with a U, 83 quadrupole couplings lay typically 10% from the measured ones, but small ones can be far off, and in four salts with nearly degenerate d orbitals Fe's Mössbauer splittings were mostly 1.6 to 3 times too large."}, "notes": ["The gradients are for atoms at rest. Vzz is the tensor's principal value of largest size. A coupling is the size of eQVzz/h, for the isotope's tabulated quadrupole moment Q (Stone, IAEA, INDC(NDS)-0833, 2021). A site's number counts its element's sites in the structure's order.", "We haven't compared a gradient at Fr with measurement, so the known error doesn't cover it.", "The gradients are those of the magnetic state, whose order, uneven filling of the orbitals or slight distortion can give a site a gradient or an asymmetry that the structure's symmetry forbids. Where it makes a site's atoms differ, the largest is given. An NQR line leaves out the hyperfine field of that order, which would split it.", "The values leave out spin–orbit coupling.", "The remaining notes are on the crystal's structure and ground state.", "Nearly all the compounds of Fr from which the hull is built are copies of like elements' compounds, so a missing competing phase is likelier than usual.", "Without a U, r²SCAN can turn an insulating oxide or halide with moments into a metal.", "r²SCAN can give a metal moments that are too large, or that the real one lacks, and can choose the wrong order."], "caution": "Some of these results are doubtful; see the notes after them.", "structure": {"cell": {"a": 7.369, "c": 17.628}, "sites": [["Fr", "6c", 0, 0, 0.3742], ["Mg", "3a", 0, 0, 0], ["Zn", "9d", 0.5, 0, 0.5], ["F", "18h", 0.1277, 0.8723, 0.1881], ["F", "18h", 0.1299, 0.8701, 0.9387]], "relaxed_in": "r²SCAN", "starting_structure": "a guess, made by putting other elements into another crystal's structure, with its cell estimated from like compounds, by learned potentials and a fit to DFT's volumes"}, "values": {"sites": {"Fr": {"Vzz_1e21_V_per_m2": -0.06, "asymmetry": 0.0}, "Mg": {"Vzz_1e21_V_per_m2": 0.22, "asymmetry": 0.0, "isotope": "25Mg", "quadrupole_coupling_size_MHz": 1.08, "highest_NQR_line_MHz": 0.324}, "Zn": {"Vzz_1e21_V_per_m2": -0.69, "asymmetry": 0.56, "Vzz_axis": "at 80° to its shortest bond (to F)", "isotope": "67Zn", "quadrupole_coupling_size_MHz": 2.03, "highest_NQR_line_MHz": 0.577}, "F1": {"Vzz_1e21_V_per_m2": 15.1, "asymmetry": 0.18}, "F2": {"Vzz_1e21_V_per_m2": 11.8, "asymmetry": 0.15}}}, "ground_state": {"method": "r²SCAN", "program": "dft", "energy_above_hull_meV_per_atom": 0, "magnetic_order": "ferromagnetic"}, "notes_on_the_results": {"notes": ["At Fr, Mg, F1 and F2, a coarser mesh of k-points may change the gradient by up to a quarter, or by 0.04 × 10²¹ V/m² where it is small.", "The remaining notes are on the crystal's structure and ground state.", "The ground state's Fermi level lies about 0.5 eV below a gap of about 5.8 eV, with 2 holes between them for every 18 atoms."]}, "run_times": {"this_property": ["r²SCAN single point with electric field gradients, 2 runs (18 atoms, spin-polarised): 21 s (7×7×7 k-mesh) and 77 s (9×9×9 k-mesh) on 16 vCPUs."]}}